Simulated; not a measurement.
{"formula": "KLi2SbI6", "space_group": "R-3", "property": "band gap", "method": {"name": "HSE06, without phonons or spin–orbit coupling, but for the values that name the coupling", "program": "dft", "known_error": "In our tests on 31 oxides and halides of Zn, Cd, Ga, In, Ge, Sn or Sb, HSE06's gap was nearly always narrower than the measured one, by 0.55 eV on average."}, "notes": ["HSE06's band edges were sought on its k-mesh, at points where the ground state's bands lie at or near their edges, and where its own levels pointed to a narrower gap. So a place that symmetry doesn't fix is usually taken from those bands, and is only rough.", "The change that spin–orbit coupling makes to the gap is from HSE06 made self-consistent with it.", "Coordinates of k are in the reciprocal axes of the conventional cell."], "structure": {"cell": {"a": 7.444, "c": 24.373}, "sites": [["K", "3a", 0, 0, 0], ["Li", "6c", 0, 0, 0.1676], ["Sb", "3b", 0, 0, 0.5], ["I", "18f", -0.003, 0.3241, 0.7632]], "relaxed_in": "r²SCAN+rVV10", "starting_structure": "a calculated one from the Alexandria database"}, "values": {"band_gap_eV": 3.3, "gap_type": "indirect", "valence_top_at": "near k = (0.11, 0.15, 0.21)", "conduction_bottom_at": "zone-boundary point k = (0, 0, 1.5)", "least_direct_gap_eV": 3.37, "least_direct_gap_at": "near k = (0.29, −0.11, 0.22)", "band_gap_with_spin_orbit_eV": 2.98, "least_direct_gap_with_spin_orbit_eV": 3.04}, "ground_state": {"method": "r²SCAN+rVV10", "program": "dft", "energy_above_hull_meV_per_atom": 26, "band_gap_eV": 2.9, "band_gap_with_spin_orbit_eV": 2.6, "magnetic_order": "none"}, "run_times": {"this_property": ["HSE06 single point with band energies, 2 runs (10 atoms, bands at 5 k-points): 13 s (16 k-points) and 52 s (25 k-points) on 16 vCPUs.", "HSE06+SOC single point with band energies (10 atoms, 16 k-points, bands at 5 k-points): 3.4 min on 32 vCPUs (Intel Xeon).", "Together these used 2.1 vCPU-hours."]}}